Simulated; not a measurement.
{"formula": "Sr2Cu2ZnO2S2", "space_group": "I4/mmm", "property": "orbital make-up of the electronic states", "method": {"name": "r²SCAN, with Löwdin's projections of the states", "program": "our DFT code", "known_error": "In our tests on 61 crystals, our DFT code and VASP agreed within 0.05 eV on a centre and 1 point on a share nine times in ten, but another choice of orbitals often changes a share by 10 to 60% of itself, and typically moves a centre by 0.1 eV, or by 0.3 for an early metal's d and 0.7 for a metal's p."}, "notes": ["Our DFT code projects the states on free atoms' orbitals, made orthogonal by Löwdin's method, and our own script averages over energy, so counts and shares are approximate.", "A shell's centre is the mean energy of the middle 80% of its filled states, over all its element's atoms, and its marks are the means around their 10% and 90% points. Its count includes its share of the bonds, so a formally empty shell has one too.", "What a shell has below the lowest energy that is counted, as in the 2s bands of N, O and F, is left out, so its count can be short.", "In our tests against measurement (in arXiv:1505.05245 and arXiv:2007.11150), r²SCAN put the d states of Zn and Cd 1.6 to 3.2 eV too high.", "Energies are from the valence-band top, and states are counted down to −12 eV, or −17 for Zn 3d. A shell may have gaps between its marks, so its centre is a mean and needn't be a level. Weight in a distant band can pull a mark far out, and the centre too.", "The shares of the highest filled and the lowest empty state are means over any states that are degenerate with them. Those within 0.3 eV can differ, since a flatter band nearby can outweigh that state.", "The empty d shell of Sr is projected on for the shares, and not for the counts.", "The d shell of Sr is wide enough to take in part of the neighbours' states, so its weight in the filled states can be too high.", "The remaining notes are on the crystal's structure and ground state.", "r²SCAN puts Cu's and Ag's filled d levels too high, so such a compound's gap is typically 0.6 to 1.1 eV too narrow, and can close."], "caution": "Some of these results are doubtful; see the notes after them.", "values": {"filled_shells": {"Cu 3d": {"electrons_per_atom": 9.8, "centre_eV": -2.24, "lower_mark_eV": -4.0, "upper_mark_eV": -1.0}, "Zn 3d": {"electrons_per_atom": 9.9, "centre_eV": -6.37, "lower_mark_eV": -7.0, "upper_mark_eV": -4.3}, "O 2p": {"electrons_per_atom": 5.4, "centre_eV": -3.35, "lower_mark_eV": -6.4, "upper_mark_eV": -1.8}, "S 3p": {"electrons_per_atom": 5.2, "centre_eV": -4.07, "lower_mark_eV": -5.9, "upper_mark_eV": -0.9}}, "shares_within_0.3_eV_of_the_valence_band_top_percent": {"O 2p": 65, "Zn 3d": 19, "Cu 3d": 7, "S 3p": 7, "the rest": 2}, "shares_within_0.3_eV_of_the_conduction_band_bottom_percent": {"S 3p": 5, "O 2p": 2, "Sr 4d": 1, "Zn 3d": 1, "the rest": 91}, "shares_of_the_highest_filled_state_percent": {"O 2p": 76, "Zn 3d": 23, "the rest": 1}, "shares_of_the_lowest_empty_state_percent": {"S 3p": 1, "Sr 4d": 1, "Zn 3d": 1, "the rest": 97}}, "structure": {"cell": {"a": 3.99, "c": 17.774}, "sites": [["Sr", "4e", 0, 0, 0.4082], ["Cu", "4d", 0, 0.5, 0.25], ["Zn", "2a", 0, 0, 0], ["O", "4c", 0, 0.5, 0], ["S", "4e", 0, 0, 0.1737]], "relaxed_in": "r²SCAN", "starting_structure": "a calculated one from the Materials Project"}, "ground_state": {"method": "r²SCAN", "program": "our DFT code", "energy_above_hull_meV_per_atom": 76, "magnetic_order": "none"}, "notes_on_the_results": {"notes": ["The rest of the states lies in shells that aren't named, such as most elements' outer s, or in no orbital, as between the atoms. At the conduction-band bottom it is so large that the named shells are a poor description. Most metals' empty p shells aren't projected on, so their neighbours' counts and shares take in part of that weight."]}, "run_times": {"this_property": ["Our DFT code, r²SCAN single point with density of states, 2 runs (9 atoms, 7×7×7 k-mesh, 14×14×14 k-mesh for the density of states): 12 to 19 s each on 16 vCPUs.", "Of these, the runs added for the analysis of the shells used 3.2 vCPU-minutes.", "Of these, the runs added for the analysis of the band edges used 5.1 vCPU-minutes."]}}